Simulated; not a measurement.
{"formula": "CrPS4", "space_group": "C2/m", "property": "orbital make-up of the electronic states", "method": {"name": "r²SCAN+rVV10, with Löwdin's projections of the states", "program": "our DFT code", "known_error": "In our tests on 61 crystals, our DFT code and VASP agreed within 0.05 eV on a centre and 1 point on a share nine times in ten, but another choice of orbitals often changes a share by 10 to 60% of itself, and typically moves a centre by 0.1 eV, or by 0.3 for an early metal's d and 0.7 for a metal's p."}, "notes": ["Our DFT code projects the states on free atoms' orbitals, made orthogonal by Löwdin's method, and our own script averages over energy, so counts and shares are approximate.", "A shell's centre is the mean energy of the middle 80% of its filled states, over all its element's atoms, and its marks are the means around their 10% and 90% points. Its count includes its share of the bonds, so a formally empty shell has one too.", "Energies are from the valence-band top, and states are counted down to −17 eV. A shell may have gaps between its marks, so its centre is a mean and needn't be a level. Weight in a distant band can pull a mark far out, and the centre too.", "The shares of the highest filled and the lowest empty state are means over any states that are degenerate with them. Those within 0.3 eV can differ, since a flatter band nearby can outweigh that state.", "The rest of the states lies in shells that aren't named, such as most elements' outer s, or in no orbital, as between the atoms. Most metals' empty p shells aren't projected on, so their neighbours' counts and shares take in part of that weight.", "The remaining notes are on the crystal's structure and ground state.", "Without a U, the gap in r²SCAN+rVV10 of a compound with moments on an open d shell can be several times too narrow.", "r²SCAN+rVV10 can choose the wrong magnetic order, or give one to a crystal that really has none."], "structure": {"cell": {"a": 10.878, "b": 7.267, "c": 6.15, "beta": 92.06}, "sites": [["Cr", "4g", 0, 0.2453, 0], ["P", "4i", 0.2024, 0, 0.8359], ["S", "4i", 0.1294, 0, 0.1457], ["S", "4i", 0.3935, 0, 0.8097], ["S", "8j", 0.1343, 0.2335, 0.7013]], "relaxed_in": "r²SCAN+rVV10", "starting_structure": "a measured one from the Crystallography Open Database"}, "values": {"filled_shells": {"Cr 3d": {"electrons_per_atom": 4.7, "centre_eV": -2.19, "lower_mark_eV": -5.5, "upper_mark_eV": -0.7}, "P 3p": {"electrons_per_atom": 2.8, "centre_eV": null, "lower_mark_eV": null, "upper_mark_eV": -4.1}, "S 3p": {"electrons_per_atom": 4.5, "centre_eV": -3.04, "lower_mark_eV": -6.4, "upper_mark_eV": -0.8}}, "shares_within_0.3_eV_of_the_valence_band_top_percent": {"S 3p": 73, "Cr 3d": 23, "P 3p": 1, "the rest": 3}, "shares_within_0.3_eV_of_the_conduction_band_bottom_percent": {"Cr 3d": 51, "S 3p": 28, "P 3p": 4, "the rest": 18}, "shares_of_the_highest_filled_state_percent": {"S 3p": 83, "Cr 3d": 15, "the rest": 2}, "shares_of_the_lowest_empty_state_percent": {"Cr 3d": 43, "S 3p": 29, "P 3p": 2, "the rest": 26}}, "ground_state": {"method": "r²SCAN+rVV10", "program": "our DFT code", "energy_above_hull_meV_per_atom": 0, "magnetic_order": "antiferromagnetic"}, "notes_on_the_results": {"notes": ["Part of P 3p lies far down, among the s bands, which pull its lower mark down to −13.6 eV, and can pull its centre too, which comes out at −8.12 eV, so neither is given as a value.", "The remaining notes are on the crystal's structure and ground state.", "The crystal's relaxation began in space group C2 with 12 atoms in the primitive cell, and ended within 0.03 Å of the higher symmetry of space group C2/m."]}, "run_times": {"this_property": ["Our DFT code, r²SCAN+rVV10 single point with density of states (24 atoms, 48 k-points, 405-point k-mesh for the density of states, spin-polarised): 73 s on 16 vCPUs (AMD EPYC)."]}}